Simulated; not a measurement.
{"series": "surface segregation, as the cover changes (dopant: Ga; crystal: Ge; face: (110))", "what_changes": "the cover", "about": "These values are gathered from the members' own records, and the series may have further members that aren't given here. A pair of members is compared in the methods that have both. The methods disagree on it if two put it in opposite orders, each by more than any stated margin, and it's otherwise too close to tell if one is within that margin. Signs are counted likewise. A percentage is null where the mean size is within the margin. Agreement between methods doesn't show that they're right.", "quantities": [{"quantity": "the segregation energy from a deep layer to the lowest site in the outermost layer of the atoms that it replaces, with any cover left in place, in eV", "methods_and_checks": ["Plane-wave PAW DFT on slabs in the DFT code, with no zero-point terms. The structures were relaxed with r²SCAN+rVV10, and any other method is a single point on those. This sort of step missed our check against measurements. Against 6 measured segregation enthalpies on Si(001) and Ge(001), r²SCAN+rVV10 was off by 0.29 eV on average (53% of their mean size), and too low in 4. On the same structures the error was 0.30 eV (53%) in HSE06-D3(BJ), 0.26 eV (47%) in rev-vdW-DF2, 0.28 eV (51%) in RPBE. Of 9 differences over 0.3 eV between those cases, r²SCAN+rVV10 had the right sign in 8, and was off by 0.39 eV (72%) on average. The references are all one laboratory's, from growth that may not have reached equilibrium, and no compound was checked. RPBE has no dispersion term, so can put a state that dispersion binds, as it does a large adsorbed molecule, far too high. The methods' agreement is therefore also counted without it. "], "members": [{"member": "Cl", "note": "The program warned of one of its states in HSE06-D3(BJ).", "r²SCAN+rVV10": -0.12, "HSE06-D3(BJ)": 0.01, "rev-vdW-DF2": -0.23, "RPBE": -0.15}, {"member": "H", "r²SCAN+rVV10": 0.28, "HSE06-D3(BJ)": 0.32, "rev-vdW-DF2": 0.21, "RPBE": 0.2}], "agreement": {"margin": 0.03, "all methods but RPBE": {"on_each_member's_sign": {"agree": 1, "disagree": 0, "too_close_to_tell": 1}, "on_each_pair's_order": {"agree": 1, "disagree": 0}}, "all methods": {"on_each_member's_sign": {"agree": 1, "disagree": 0, "too_close_to_tell": 1}, "on_each_pair's_order": {"agree": 1, "disagree": 0}}, "HSE06-D3(BJ) against r²SCAN+rVV10": {"on_each_member's_sign": {"agree": 1, "disagree": 0, "too_close_to_tell": 1}, "on_each_pair's_order": {"agree": 1, "disagree": 0}, "mean_difference": 0.085, "mean_absolute_difference_as_percent_of_the_mean_size": 42.5, "mean_absolute_difference_in_changes_between_members_as_percent_of_their_mean_size": 22.5}, "rev-vdW-DF2 against r²SCAN+rVV10": {"on_each_member's_sign": {"agree": 2, "disagree": 0}, "on_each_pair's_order": {"agree": 1, "disagree": 0}, "mean_difference": -0.09, "mean_absolute_difference_as_percent_of_the_mean_size": 45.0, "mean_absolute_difference_in_changes_between_members_as_percent_of_their_mean_size": 10.0}, "RPBE against r²SCAN+rVV10": {"on_each_member's_sign": {"agree": 2, "disagree": 0}, "on_each_pair's_order": {"agree": 1, "disagree": 0}, "mean_difference": -0.055, "mean_absolute_difference_as_percent_of_the_mean_size": 27.5, "mean_absolute_difference_in_changes_between_members_as_percent_of_their_mean_size": 12.5}}}, {"quantity": "the segregation energy from a deep layer to the lowest site in the second outermost layer of the atoms that it replaces, with any cover left in place, in eV", "methods_and_checks": ["Plane-wave PAW DFT on slabs in the DFT code, with no zero-point terms. The structures were relaxed with r²SCAN+rVV10, and any other method is a single point on those. This sort of step missed our check against measurements. Against 6 measured segregation enthalpies on Si(001) and Ge(001), r²SCAN+rVV10 was off by 0.29 eV on average (53% of their mean size), and too low in 4. On the same structures the error was 0.30 eV (53%) in HSE06-D3(BJ), 0.26 eV (47%) in rev-vdW-DF2, 0.28 eV (51%) in RPBE. Of 9 differences over 0.3 eV between those cases, r²SCAN+rVV10 had the right sign in 8, and was off by 0.39 eV (72%) on average. The references are all one laboratory's, from growth that may not have reached equilibrium, and no compound was checked. RPBE has no dispersion term, so can put a state that dispersion binds, as it does a large adsorbed molecule, far too high. The methods' agreement is therefore also counted without it. "], "members": [{"member": "Cl", "r²SCAN+rVV10": -0.03, "HSE06-D3(BJ)": 0.08, "rev-vdW-DF2": -0.14, "RPBE": -0.06}, {"member": "H", "r²SCAN+rVV10": 0.09, "HSE06-D3(BJ)": 0.1, "rev-vdW-DF2": 0.08, "RPBE": 0.08}], "agreement": {"margin": 0.03, "all methods but RPBE": {"on_each_member's_sign": {"agree": 1, "disagree": 1}, "on_each_pair's_order": {"agree": 0, "disagree": 0, "too_close_to_tell": 1}}, "all methods": {"on_each_member's_sign": {"agree": 1, "disagree": 1}, "on_each_pair's_order": {"agree": 0, "disagree": 0, "too_close_to_tell": 1}}, "HSE06-D3(BJ) against r²SCAN+rVV10": {"on_each_member's_sign": {"agree": 1, "disagree": 0, "too_close_to_tell": 1}, "on_each_pair's_order": {"agree": 0, "disagree": 0, "too_close_to_tell": 1}, "mean_difference": 0.06, "mean_absolute_difference_as_percent_of_the_mean_size": 100.0, "mean_absolute_difference_in_changes_between_members_as_percent_of_their_mean_size": 83.3}, "rev-vdW-DF2 against r²SCAN+rVV10": {"on_each_member's_sign": {"agree": 1, "disagree": 0, "too_close_to_tell": 1}, "on_each_pair's_order": {"agree": 1, "disagree": 0}, "mean_difference": -0.06, "mean_absolute_difference_as_percent_of_the_mean_size": 100.0, "mean_absolute_difference_in_changes_between_members_as_percent_of_their_mean_size": 83.3}, "RPBE against r²SCAN+rVV10": {"on_each_member's_sign": {"agree": 1, "disagree": 0, "too_close_to_tell": 1}, "on_each_pair's_order": {"agree": 1, "disagree": 0}, "mean_difference": -0.02, "mean_absolute_difference_as_percent_of_the_mean_size": 33.3, "mean_absolute_difference_in_changes_between_members_as_percent_of_their_mean_size": 16.7}}}, {"quantity": "the segregation energy from a deep layer to a bare top site, whose covering atom goes to the gas as half a molecule, in eV", "methods_and_checks": ["Plane-wave PAW DFT on slabs in the DFT code, with no zero-point terms. The structures were relaxed with r²SCAN+rVV10, and any other method is a single point on those. This sort of step missed our check against measurements. Against 6 measured segregation enthalpies on Si(001) and Ge(001), r²SCAN+rVV10 was off by 0.29 eV on average (53% of their mean size), and too low in 4. On the same structures the error was 0.30 eV (53%) in HSE06-D3(BJ), 0.26 eV (47%) in rev-vdW-DF2, 0.28 eV (51%) in RPBE. Of 9 differences over 0.3 eV between those cases, r²SCAN+rVV10 had the right sign in 8, and was off by 0.39 eV (72%) on average. The references are all one laboratory's, from growth that may not have reached equilibrium, and no compound was checked. RPBE has no dispersion term, so can put a state that dispersion binds, as it does a large adsorbed molecule, far too high. The methods' agreement is therefore also counted without it. "], "members": [{"member": "Cl", "r²SCAN+rVV10": 1.2, "HSE06-D3(BJ)": 1.04, "rev-vdW-DF2": 0.98, "RPBE": 0.53}, {"member": "H", "r²SCAN+rVV10": 0.12, "HSE06-D3(BJ)": -0.07, "rev-vdW-DF2": 0.15, "RPBE": 0.07}], "agreement": {"margin": 0.03, "all methods but RPBE": {"on_each_member's_sign": {"agree": 1, "disagree": 1}, "on_each_pair's_order": {"agree": 1, "disagree": 0}}, "all methods": {"on_each_member's_sign": {"agree": 1, "disagree": 1}, "on_each_pair's_order": {"agree": 1, "disagree": 0}}, "HSE06-D3(BJ) against r²SCAN+rVV10": {"on_each_member's_sign": {"agree": 1, "disagree": 1}, "on_each_pair's_order": {"agree": 1, "disagree": 0}, "mean_difference": -0.175, "mean_absolute_difference_as_percent_of_the_mean_size": 26.5, "mean_absolute_difference_in_changes_between_members_as_percent_of_their_mean_size": 2.8}, "rev-vdW-DF2 against r²SCAN+rVV10": {"on_each_member's_sign": {"agree": 2, "disagree": 0}, "on_each_pair's_order": {"agree": 1, "disagree": 0}, "mean_difference": -0.095, "mean_absolute_difference_as_percent_of_the_mean_size": 18.9, "mean_absolute_difference_in_changes_between_members_as_percent_of_their_mean_size": 23.1}, "RPBE against r²SCAN+rVV10": {"on_each_member's_sign": {"agree": 2, "disagree": 0}, "on_each_pair's_order": {"agree": 1, "disagree": 0}, "mean_difference": -0.36, "mean_absolute_difference_as_percent_of_the_mean_size": 54.5, "mean_absolute_difference_in_changes_between_members_as_percent_of_their_mean_size": 57.4}}}]}